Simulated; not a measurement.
{"formula": "Cr3Ni2N", "space_group": "P4_132", "property": "magnetic ground state among collinear orders", "method": {"name": "r²SCAN", "program": "dft", "known_error": "On metals of V to Ni other than oxides and halides in our tests, it told rightly whether a magnet has a net moment or is an antiferromagnet in 82 of 96, made strong magnets' net moments 14% too large on average, and gave moments to 13 of 22 that have no magnetic order. Its competing phases and elements may have used any of our builds. Put on one zero, their energies agreed within 0.13 meV per atom in nine of ten, but about one magnetic run in fifty ended in another state."}, "notes": ["The moments are spins alone, and a site's is that within a sphere whose radius is about 0.4 of its atom's shortest bond.", "Plain r²SCAN's moments in the antiferromagnetic metals that we tested were about right where the measured ones are large, but 1 to 2 μB too high where those are about 2 μB or less. Plain r²SCAN also gives moments, small or large, to many metals that have no magnetic order.", "r²SCAN puts the magnetic metals Cr, Fe and Co too low in energy beside many of their compounds, so this crystal's energy above the hull may be too high."], "caution": "Some of these results are doubtful; see the notes after them.", "values": {"magnetic_order": "antiferromagnetic", "kind_of_order_is_decided_in_this_method": true, "net_moment_μB_per_formula_unit": 0.0, "site_moments_μB": {"Cr": {"from": -2.22, "to": 2.22}, "Ni": [0.16, -0.16, 0.03, -0.03], "N": [0.05, -0.05]}, "list_of_orders": [{"order": "spins opposed in 2/3 of the Cr–Cr pairs at 2.62 Å and 1/3 at 3.91 Å (0.1 μB on Ni)", "energy_meV_per_magnetic_atom": -331}, {"order": "spins opposed in none of the Ni–Ni pairs at 2.36 Å, 2/3 of the Cr–Cr pairs at 2.62 Å, 1/3 of the Cr–Ni pairs at 2.64 Å and 2/3 of the Cr–Cr pairs at 3.91 Å (0.3 μB on Ni)", "energy_meV_per_magnetic_atom": -312}, {"order": "spins opposed in 1/3 of the Ni–Ni pairs at 2.36 Å, 1/3 of the Cr–Cr pairs at 2.62 Å, 1/3 of the Cr–Ni pairs at 2.64 Å and all of the Cr–Cr pairs at 3.91 Å", "energy_meV_per_magnetic_atom": -288}, {"order": "parallel spins (1.3 μB on Cr and 0.5 μB on Ni)", "energy_meV_per_magnetic_atom": 0}]}, "structure": {"cell": {"a": 6.371}, "sites": [["Cr", "12d", 0.125, 0.2072, 0.4572], ["Ni", "8c", 0.07, 0.07, 0.07], ["N", "4a", 0.375, 0.375, 0.375]], "relaxed_in": "r²SCAN", "starting_structure": "a calculated one from the Alexandria database"}, "ground_state": {"method": "r²SCAN", "program": "dft", "energy_above_hull_meV_per_atom": 67}, "notes_on_the_results": {"notes": ["By their coarse meshes of k-points, the list's energies can be several meV off.", "Spins are opposed in 2/3 of the Cr–Cr pairs at 2.62 Å and in 2/3 at 2.70 Å. The pairs that N bridges at over 140° are Cr–N–Cr at 3.91 Å (159°), 1/3 opposed.", "This is the lowest state found from 50 collinear starts. The list's distances and energies, per Cr, are from rougher runs with fewer k-points, on one structure close to the final one. The order that ends lowest has none of Ni–Ni at 2.36 Å, 2/3 of Cr–Cr at 2.62 Å, half of Cr–Ni at 2.64 Å and 1/3 of Cr–Cr at 3.91 Å opposed. With the two compared states relaxed and with the full k-points, this state lies 206 meV per Cr below the state without moments. The list leaves out further states, from −281 up.", "By our own fit to the orders' energies, the couplings compete. So a non-collinear order, which this search leaves out, is likely to be lower.", "In its magnetic order, a distortion shifts atoms by up to 0.07 Å, which is averaged out in the structure that is given. Before that averaging, 1/3 of Cr has 2 N at 2.01 Å and 2/3 has 2 N at 1.97 and 1.99 Å."]}}